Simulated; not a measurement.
{"formula": "LaCoSb3", "space_group": "Pbcm", "property": "Bader charges", "method": {"name": "r²SCAN, with Bader's analysis of the density", "program": "our DFT code", "known_error": "In our tests on over 100 crystals, our DFT code's and VASP's mean charges of an element differed by 0.01 e in the median, and by about 0.3 e at most, in perchlorates, where our DFT code's match a calculation with all the electrons."}, "notes": ["Sites are numbered by element in the order of the structure's list, and are given only where an element's atoms differ by 0.05 e or more.", "A Bader charge is not an oxidation state: in a salt it's usually smaller, and in an alloy it also counts how the atoms share the space.", "Our own script averages the atoms' charges, and gives any maximum of the density on a bond between two like atoms of a non-metal or metalloid to those atoms.", "Electrons between the atoms, as in an electride, count as an atom's unless the density has a maximum there.", "The values leave out spin–orbit coupling.", "The remaining notes are on the crystal's structure and ground state.", "r²SCAN puts the magnetic metals Cr, Fe and Co too low in energy beside many of their compounds, so one that has been made can seem unstable, most of all where that element is among its competing phases.", "r²SCAN can give a metal moments that are too large, or that the real one lacks, and can choose the wrong order."], "caution": "The crystal's structure or ground state is in some doubt; see the notes after the results.", "values": {"mean_charges_e": {"La": 1.5, "Co": -0.18, "Sb": -0.44}, "charges_of_unlike_sites_e": {"Sb1": 0.08, "Sb2": -0.79, "Sb3": -0.77, "Sb4": 0.02, "Sb5": -0.59}, "mean_basin_volumes_Å3": {"La": 22.9, "Co": 13.6, "Sb": 29.0}}, "structure": {"cell": {"a": 13.118, "b": 6.188, "c": 12.189}, "sites": [["La", "4c", 0.2013, 0.25, 0], ["La", "4d", 0.1966, 0.7266, 0.25], ["Co", "8e", 0.406, 0.5424, 0.6378], ["Sb", "4c", 0.4733, 0.25, 0], ["Sb", "4c", 0.7125, 0.25, 0], ["Sb", "4d", 0.2938, 0.2287, 0.25], ["Sb", "4d", 0.444, 0.6083, 0.25], ["Sb", "8e", 0.0021, 0.5114, 0.6237]], "relaxed_in": "r²SCAN", "starting_structure": "a calculated one from the Materials Project"}, "ground_state": {"method": "r²SCAN", "program": "our DFT code", "energy_above_hull_meV_per_atom": 59, "magnetic_order": "ferromagnetic", "kind_of_order_is_decided_in_this_method": false}, "notes_on_the_results": {"notes": ["The remaining notes are on the crystal's structure and ground state.", "The magnetic order is undecided, since the lowest states are too close to rank with confidence."]}, "run_times": {"this_property": ["Our DFT code, r²SCAN single point with Bader charges (40 atoms, 96 k-points, spin-polarised): 8.5 min on 16 vCPUs (AMD EPYC)."]}}